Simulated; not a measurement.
{"formula": "MoO3", "space_group": "Pna2_1", "property": "large polarons", "method": {"name": "r²SCAN, by Fröhlich's model and Feynman's solution of it, from the band masses, the Born charges and the vibrations at Γ", "program": "dft", "known_error": "In our tests on six simple semiconductors and halides, the electrons' coupling lay within 20% of the value that follows from measurements in five (listed by Devreese, arXiv:cond-mat/0004497) and was half of it in CuCl (whose measured phonon we took from memory), and holes, edges of d or f bands and compounds of Pb, Bi or Po weren't tested."}, "notes": ["Masses are in electron masses, at the polar phonons' energy from each band edge, and α is the Fröhlich coupling. The model leaves out short-range forces, which can trap a carrier whatever its α.", "Here k is in the reciprocal vectors of the cell that is given.", "The remaining notes are on the crystal's structure and ground state.", "The gap in r²SCAN is typically 20 to 30% too narrow, by our tests."], "values": {"electron_frohlich_coupling": 1.83, "electron_polaron_binding_meV": 137, "electron_polaron_mass_m_e": 1.2, "hole_frohlich_coupling": null, "hole_polaron_binding_meV": null, "hole_polaron_mass_m_e": null, "mean_longitudinal_polar_phonon_meV": 75}, "structure": {"cell": {"a": 5.587, "b": 5.423, "c": 7.163}, "sites": [["Mo", "4a", 0.0834, 0.006, 0], ["O", "4a", 0.0083, 0.9309, 0.2479], ["O", "4a", 0.1987, 0.2867, 0.4594], ["O", "4a", 0.2488, 0.271, 0.0362]], "relaxed_in": "r²SCAN", "starting_structure": "a calculated one from the Materials Project"}, "ground_state": {"method": "r²SCAN", "program": "dft", "energy_above_hull_meV_per_atom": 0, "magnetic_order": "none"}, "notes_on_the_results": {"notes": ["ε∞ is 5.30 and ε₀ is 48.4, and 1/ε∞ − 1/ε₀, as a mean over directions, is 0.153. The longitudinal polar modes that screen most lie between 32 and 122 meV. One mean stands for them only roughly.", "Electrons, at a point near k = (0.5, 0.5, 0.12): the conductivity mass is 0.80, and α uses ⟨√m⟩² = 0.71. Summed over the polar modes, α is 1.83, and with a mean phonon of 73 meV the length √(ħ/2mω) is 8.6 Å. The polaron is bound by 137 meV, and its mass is 1.2. With the band's anisotropy, the coupling adds to the polaron's mass, to first order, as α = 2.15 would in a round band. By direction and band, the masses run from about 0.32 to 1.4 or more, so one mass stands for them only roughly. Another valley at Γ, 0.08 eV further from the gap, is left out.", "Holes, at Γ: the conductivity mass is 3.5, and α uses ⟨√m⟩² = 5.0. Summed over the polar modes, α is 4.84, and with a mean phonon of 75 meV the length √(ħ/2mω) is 3.2 Å. The polaron is bound by 388 meV, and its mass is 14. With the band's anisotropy, the coupling adds to the polaron's mass, to first order, as α = 5.36 would in a round band. By direction and band, the masses run from about 1.9 to 19 or more, so one mass stands for them only roughly. So heavy a carrier, with so short a length, may really be a small polaron, which this model doesn't describe. The conductivity mass and the polaron's mass are unsure, since they depend on how the band is interpolated and averaged between the calculated directions. The band is no ellipsoid, and by a rough estimate its warping could change the polaron's mass by over a fifth. None of these numbers for the holes counts as a value, since in r²SCAN another valley, or a flat stretch of the band, lies within 0.05 eV of their edge, and the model leaves that out.", "Each band within 0.12 eV of an edge is calculated out to 0.4 Å⁻¹ from it, and interpolated smoothly between the calculated directions. The conductivity mass is from the carriers' mean squared speed in those bands, by Boltzmann's weights. Their kT is set to two fifths of the phonons' energy, so that a parabolic band's current would be carried at that energy.", "For the coupling and the range of masses, a band is taken as a parabola in each direction, which understates α and the polaron's mass where it flattens further out. Where it doesn't reach the phonons' energy, the parabola is fitted where it comes nearest to that, and is rough. In the coupling, a split-off band counts by its Boltzmann factor at 300 K, or is left out if it's over 0.04 eV away and flat in some direction. A polaron's mass is the conductivity mass times the factor that Feynman's whole solution gives for the ellipsoid that best fits its band.", "The remaining notes are on the crystal's structure and ground state.", "The crystal's relaxation began in space group Pc with 16 atoms in the primitive cell, and ended within 0.03 Å of the higher symmetry of space group Pna2_1."]}, "run_times": {"this_property": ["r²SCAN DFPT Γ-point phonons, permittivity and Born charges with their ground state (16 atoms, 72 k-points, further k-points of its own for the field's response): 53 s on 16 vCPUs (AMD EPYC).", "r²SCAN DFPT Γ-point phonons with their ground state (16 atoms, 280 k-points): 2.0 min on 16 vCPUs (AMD EPYC).", "r²SCAN single point with band energies (16 atoms, 48 k-points, bands at 98 k-points): 14 s on 16 vCPUs (AMD EPYC).", "r²SCAN single point with band energies, 4 runs (16 atoms, 48 k-points): from 15 s (bands at 1 k-point) to 31 s (bands at 56 k-points) on 4 vCPUs (AMD EPYC), summing to 81 s.", "Together these used 56 vCPU-minutes."]}}